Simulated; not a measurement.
{"material": "amorphous B₂O₃ on InP", "family": "amorphous insulators on silicon, germanium and other cubic channels", "design": {"channel": "InP", "host": "B", "guest": null, "share": 0.3, "nitrogen": 0}, "what": "one periodic stack of amorphous B₂O₃ and InP(001), with two interfaces", "formula": "In48B72O120P40", "method": "A stack is periodic, with two abrupt interfaces on InP(001), and has no native oxide, interlayer, hydrogen or fixed charge. Both of the channel's faces end in In. The insulator has just enough extra anions to take the electrons of the faces' cut bonds. The insulator was melted and quenched between the faces by the learned potential PET-MAD, with every mass set to 25 u, under restraints that keep the channel whole, its back bonds free of anions, the anions apart and the film unpolarised. Then r²SCAN relaxed it for up to about eight steps at one k-point, with the channel's inner planes held, and lined up the two sides by the potentials at their atoms. The insulator's edges are medians over 6 cells of the glass alone, which PET-MAD quenched and r²SCAN relaxed. They are from PBE0 with 1/ε∞ of exact exchange, in one snapshot of PET-MAD's zero-point and 300 K vibrations. The channel's edges are HSE06's at r²SCAN's lattice, with the valence edge raised as spin–orbit coupling raises r²SCAN's. The code is our DFT code, but for the channel's lattice and spin–orbit shift and the glass's ε∞, which are VASP's.", "check_against_measurements": {"summary": "This method failed its check, against internal photoemission from one group on 12 channels and photoemission from seven groups on silicon. Between channels, a change in the insulator's conduction edge over the channel's valence edge was 0.68 eV off (root mean square), where 0.5 was allowed and predicting no change gives 0.70. A change of insulator was 0.69 eV off for electrons, against 0.64, and 0.87 for holes, against 0.92. Without silica, both were about twice as far off as predicting no change. Against internal photoemission, the conduction edges of insulators other than silica lay 0.5 eV too low on silicon, on average, and 0.5 eV too high on germanium. Barriers for holes were 0.7 eV too high on average, and Al₂O₃'s and HfO₂'s on silicon 0.9 to 2.3 eV too high. Nine of the alloy channels weren't compared, SiGe among them. The channel's gap, which the barrier for electrons subtracts, is unchecked, as are the density, the permittivity and the bonds.", "properties": {}}, "caveats": ["The potential feels no long-range field, and it sets where the ions near the interface end up, and so the interface's dipole. Melting eight pairs again in r²SCAN moved their mean barriers by up to 0.7 eV, and the standard errors leave that out.", "A stack has a gap if r²SCAN gives it over 0.3 eV at its one k-point. The others are averaged in, and the mean is unsound if they are the majority.", "By our own rule, a cell is partly crystallised if its cations' strongest Bragg peak is over half a perfect crystal's. Glassy ones have 0.15 to 0.4 of it, and some lie between.", "The hybrid's gaps of these glasses can miss those of real films by about 2 eV either way. Silica's is 9.9 eV against a measured 8.9 (Afanas'ev and Stesmans, 2000)."], "this_stack": {"electron_barrier_ev": 5.151, "hole_barrier_ev": 3.904, "r2scan_gap_at_one_k_point_ev": 0.937}, "mean_of_all_stacks": {"electron_barrier_ev": 5.051, "hole_barrier_ev": 4.004, "percent_with_a_gap": 100.0}, "partly_crystallised": false, "strongest_bragg_peak_of_the_cations": 0.127, "mean_atom_of_the_channel_faces": {"bonds_to_insulator_anions": 2.625, "bonds_to_insulator_cations": 0.312, "bonds_along_the_face": 0.0, "share_with_under_four_bonds": 0.0}, "largest_force_left_ev_angstrom": 0.14, "quench_ps": 14.4, "structure_from_learned_potential": {"lattice_angstrom": [[11.81, 0.0, 0.0], [0.0, 11.81, 0.0], [0.0, 0.0, 34.42]], "sites_fractional": [["In", 0.9719, 0.985, 0.4198], ["In", 0.2515, 0.2506, 0.4201], ["In", 0.9692, 0.4878, 0.4335], ["In", 0.2281, 0.7455, 0.4253], ["In", 0.5222, 0.0301, 0.4298], ["In", 0.7606, 0.2637, 0.4167], ["In", 0.5049, 0.5053, 0.4277], ["In", 0.7429, 0.7521, 0.4187], ["P", 0.1165, 0.3842, 0.3876], ["P", 0.3818, 0.1214, 0.384], ["P", 0.1127, 0.8694, 0.3819], ["P", 0.3679, 0.6219, 0.3882], ["P", 0.6192, 0.3807, 0.3818], ["P", 0.8694, 0.1214, 0.3781], ["P", 0.6139, 0.8832, 0.3846], ["P", 0.8731, 0.6188, 0.3848], ["In", 0.0039, 0.2532, 0.3426], ["In", 0.2482, 0.9969, 0.3435], ["In", 0.9944, 0.7424, 0.3409], ["In", 0.2476, 0.4973, 0.3435], ["In", 0.4986, 0.2496, 0.3413], ["In", 0.7429, 0.9941, 0.34], ["In", 0.4922, 0.7477, 0.3438], ["In", 0.7489, 0.4992, 0.3408], ["P", 0.125, 0.125, 0.3002], ["P", 0.375, 0.375, 0.3002], ["P", 0.125, 0.625, 0.3002], ["P", 0.375, 0.875, 0.3002], ["P", 0.625, 0.125, 0.3002], ["P", 0.875, 0.375, 0.3002], ["P", 0.625, 0.625, 0.3002], ["P", 0.875, 0.875, 0.3002], ["In", 0.0, 0.0, 0.2573], ["In", 0.25, 0.25, 0.2573], ["In", 0.0, 0.5, 0.2573], ["In", 0.25, 0.75, 0.2573], ["In", 0.5, 0.0, 0.2573], ["In", 0.75, 0.25, 0.2573], ["In", 0.5, 0.5, 0.2573], ["In", 0.75, 0.75, 0.2573], ["P", 0.125, 0.375, 0.2144], ["P", 0.375, 0.125, 0.2144], ["P", 0.125, 0.875, 0.2144], ["P", 0.375, 0.625, 0.2144], ["P", 0.625, 0.375, 0.2144], ["P", 0.875, 0.125, 0.2144], ["P", 0.625, 0.875, 0.2144], ["P", 0.875, 0.625, 0.2144], ["In", 0.0, 0.25, 0.1716], ["In", 0.25, 0.0, 0.1716], ["In", 0.0, 0.75, 0.1716], ["In", 0.25, 0.5, 0.1716], ["In", 0.5, 0.25, 0.1716], ["In", 0.75, 0.0, 0.1716], ["In", 0.5, 0.75, 0.1716], ["In", 0.75, 0.5, 0.1716], ["P", 0.125, 0.125, 0.1287], ["P", 0.375, 0.375, 0.1287], ["P", 0.125, 0.625, 0.1287], ["P", 0.375, 0.875, 0.1287], ["P", 0.625, 0.125, 0.1287], ["P", 0.875, 0.375, 0.1287], ["P", 0.625, 0.625, 0.1287], ["P", 0.875, 0.875, 0.1287], ["In", 0.0057, 0.9955, 0.0855], ["In", 0.2509, 0.2508, 0.0839], ["In", 0.0041, 0.4962, 0.0829], ["In", 0.2464, 0.7509, 0.0859], ["In", 0.5003, 0.0048, 0.0851], ["In", 0.7478, 0.2555, 0.0842], ["In", 0.5012, 0.499, 0.0844], ["In", 0.7594, 0.7421, 0.0853], ["P", 0.1442, 0.3854, 0.0372], ["P", 0.3741, 0.1265, 0.0405], ["P", 0.1278, 0.8726, 0.0402], ["P", 0.3689, 0.6234, 0.0425], ["P", 0.6244, 0.3798, 0.0395], ["P", 0.8933, 0.138, 0.0465], ["P", 0.6448, 0.8842, 0.0459], ["P", 0.8739, 0.6148, 0.0384], ["In", 0.0151, 0.2556, 0.9988], ["In", 0.2634, 0.9937, 0.9952], ["In", 0.0177, 0.7288, 0.9982], ["In", 0.266, 0.5065, 0.9876], ["In", 0.4927, 0.2576, 0.9956], ["In", 0.7656, 0.023, 0.004], ["In", 0.4948, 0.7689, 0.0143], ["In", 0.7446, 0.4975, 0.9904], ["B", 0.0052, 0.7662, 0.8062], ["O", 0.9988, 0.5042, 0.6693], ["O", 0.0811, 0.8187, 0.5003], ["O", 0.8911, 0.338, 0.4437], ["O", 0.5461, 0.5592, 0.9628], ["O", 0.972, 0.3474, 0.7116], ["O", 0.024, 0.8626, 0.941], ["O", 0.4617, 0.1833, 0.5574], ["B", 0.8838, 0.2816, 0.6195], ["O", 0.9017, 0.3363, 0.9026], ["O", 0.0864, 0.6658, 0.4552], ["O", 0.6585, 0.2798, 0.5966], ["O", 0.4048, 0.5688, 0.7856], ["O", 0.1131, 0.6663, 0.8984], ["O", 0.9912, 0.2626, 0.6229], ["O", 0.6038, 0.4935, 0.6898], ["O", 0.5837, 0.9271, 0.6563], ["O", 0.206, 0.5764, 0.7709], ["B", 0.5062, 0.1881, 0.5216], ["B", 0.118, 0.9317, 0.9332], ["O", 0.857, 0.8003, 0.9643], ["B", 0.1896, 0.6832, 0.7906], ["O", 0.7527, 0.5893, 0.5018], ["B", 0.6643, 0.3991, 0.7007], ["B", 0.4026, 0.6009, 0.5716], ["O", 0.0388, 0.8316, 0.6322], ["O", 0.7009, 0.6784, 0.9549], ["O", 0.5348, 0.4106, 0.4776], ["O", 0.0738, 0.0886, 0.6024], ["O", 0.0513, 0.5322, 0.5567], ["O", 0.8814, 0.6385, 0.5521], ["O", 0.3311, 0.5126, 0.5661], ["O", 0.4962, 0.1449, 0.9466], ["B", 0.4334, 0.7065, 0.6622], ["O", 0.3245, 0.9065, 0.8225], ["O", 0.5361, 0.677, 0.6758], ["B", 0.0429, 0.153, 0.6367], ["B", 0.0329, 0.4896, 0.5213], ["O", 0.1102, 0.6183, 0.9664], ["O", 0.9386, 0.0924, 0.7547], ["B", 0.6828, 0.8519, 0.5362], ["B", 0.6893, 0.1885, 0.6169], ["B", 0.4507, 0.3344, 0.4723], ["O", 0.7801, 0.4034, 0.703], ["B", 0.0462, 0.5637, 0.6399], ["O", 0.1182, 0.0404, 0.7307], ["O", 0.4228, 0.9985, 0.6227], ["B", 0.6245, 0.6074, 0.6857], ["O", 0.2997, 0.0988, 0.581], ["O", 0.2798, 0.7625, 0.7801], ["B", 0.6619, 0.935, 0.9139], ["O", 0.9705, 0.2637, 0.518], ["B", 0.86, 0.3389, 0.7218], ["B", 0.8993, 0.8329, 0.7525], ["B", 0.3551, 0.1967, 0.5719], ["O", 0.3711, 0.3599, 0.4442], ["O", 0.9447, 0.5237, 0.4979], ["O", 0.9634, 0.9081, 0.7311], ["B", 0.6526, 0.6224, 0.4878], ["B", 0.0438, 0.2335, 0.8245], ["O", 0.8977, 0.0068, 0.5849], ["B", 0.7594, 0.7715, 0.9443], ["B", 0.5192, 0.5549, 0.8831], ["O", 0.435, 0.0364, 0.858], ["O", 0.1371, 0.1219, 0.977], ["O", 0.8492, 0.8228, 0.6088], ["O", 0.5774, 0.6426, 0.8991], ["O", 0.8035, 0.1905, 0.6318], ["O", 0.6627, 0.1392, 0.4507], ["B", 0.8119, 0.7269, 0.6974], ["O", 0.1899, 0.7503, 0.671], ["B", 0.9117, 0.183, 0.4976], ["O", 0.9094, 0.7179, 0.4872], ["B", 0.2307, 0.6536, 0.655], ["O", 0.7617, 0.4476, 0.934], ["O", 0.2581, 0.0905, 0.8313], ["O", 0.0452, 0.2446, 0.864], ["B", 0.1124, 0.6904, 0.8588], ["O", 0.8938, 0.3601, 0.9737], ["O", 0.0956, 0.0349, 0.915], ["O", 0.8328, 0.376, 0.6048], ["O", 0.8329, 0.2604, 0.749], ["O", 0.4749, 0.3973, 0.594], ["B", 0.9101, 0.1946, 0.7695], ["O", 0.4175, 0.4035, 0.9688], ["O", 0.956, 0.089, 0.66], ["B", 0.1636, 0.6166, 0.9294], ["O", 0.1325, 0.0956, 0.4326], ["O", 0.3221, 0.8934, 0.5759], ["O", 0.8003, 0.1693, 0.5009], ["O", 0.7304, 0.8227, 0.5011], ["O", 0.6094, 0.9713, 0.8812], ["B", 0.3795, 0.8982, 0.4763], ["O", 0.7319, 0.9148, 0.5638], ["B", 0.6907, 0.1508, 0.4894], ["B", 0.5846, 0.6559, 0.9392], ["O", 0.9771, 0.1091, 0.4744], ["B", 0.4931, 0.9714, 0.8831], ["B", 0.2458, 0.1799, 0.8071], ["O", 0.2613, 0.556, 0.9302], ["O", 0.3427, 0.8689, 0.4406], ["O", 0.1959, 0.6623, 0.8342], ["O", 0.5047, 0.5935, 0.5895], ["B", 0.853, 0.3791, 0.9366], ["B", 0.0149, 0.0159, 0.5815], ["B", 0.1249, 0.84, 0.6599], ["B", 0.3677, 0.4037, 0.5789], ["B", 0.3491, 0.149, 0.7032], ["O", 0.2954, 0.4037, 0.7724], ["O", 0.1398, 0.1743, 0.6597], ["O", 0.4009, 0.7099, 0.5509], ["O", 0.6551, 0.1517, 0.9869], ["B", 0.0392, 0.4083, 0.6871], ["O", 0.4958, 0.5511, 0.8447], ["O", 0.0449, 0.226, 0.9314], ["O", 0.4443, 0.2307, 0.4909], ["B", 0.9278, 0.8021, 0.638], ["O", 0.0814, 0.7305, 0.7799], ["B", 0.8462, 0.842, 0.4885], ["B", 0.5479, 0.4864, 0.5952], ["O", 0.6104, 0.2963, 0.702], ["O", 0.3454, 0.6308, 0.6559], ["B", 0.9192, 0.899, 0.9526], ["O", 0.4329, 0.7354, 0.825], ["B", 0.0294, 0.7315, 0.4807], ["O", 0.6141, 0.1488, 0.5184], ["B", 0.1906, 0.0099, 0.7016], ["B", 0.019, 0.8952, 0.5232], ["B", 0.9655, 0.5948, 0.5745], ["B", 0.3468, 0.9985, 0.5936], ["O", 0.3358, 0.2116, 0.784], ["O", 0.7304, 0.6511, 0.6866], ["O", 0.2179, 0.9015, 0.9463], ["O", 0.466, 0.3257, 0.7486], ["B", 0.656, 0.0124, 0.6487], ["O", 0.9086, 0.9106, 0.5139], ["O", 0.5553, 0.6379, 0.5112], ["B", 0.4535, 0.8567, 0.9454], ["O", 0.9104, 0.8219, 0.7918], ["O", 0.3078, 0.3057, 0.5738], ["B", 0.8306, 0.9122, 0.5852], ["B", 0.4817, 0.4744, 0.9452], ["O", 0.5141, 0.7562, 0.9525], ["O", 0.6324, 0.6341, 0.4483], ["O", 0.8835, 0.0026, 0.959], ["B", 0.0724, 0.3015, 0.504], ["B", 0.8476, 0.0886, 0.6536], ["B", 0.3025, 0.5192, 0.7764], ["O", 0.3295, 0.8439, 0.5082], ["B", 0.7185, 0.3791, 0.5996], ["O", 0.1608, 0.5801, 0.6357], ["O", 0.302, 0.0442, 0.7019], ["B", 0.3396, 0.01, 0.8374], ["O", 0.017, 0.7479, 0.8456], ["B", 0.0082, 0.0122, 0.7393], ["B", 0.5206, 0.7209, 0.5346], ["O", 0.1402, 0.2304, 0.482], ["O", 0.6255, 0.0981, 0.6233], ["O", 0.8501, 0.8745, 0.4479], ["O", 0.4168, 0.9006, 0.9802], ["O", 0.4159, 0.8148, 0.6485], ["O", 0.5707, 0.8184, 0.5435], ["O", 0.1421, 0.2312, 0.8038], ["B", 0.8656, 0.6147, 0.5122], ["B", 0.9931, 0.2689, 0.8979], ["O", 0.0697, 0.9552, 0.5515], ["O", 0.9429, 0.2311, 0.8052], ["O", 0.1445, 0.3702, 0.6789], ["O", 0.4392, 0.9037, 0.9101], ["O", 0.7272, 0.8404, 0.9143], ["O", 0.4642, 0.9732, 0.4818], ["O", 0.8187, 0.7664, 0.7342], ["O", 0.1061, 0.41, 0.5063], ["B", 0.1862, 0.2619, 0.6792], ["B", 0.5932, 0.0993, 0.9581], ["B", 0.5115, 0.262, 0.72], ["B", 0.3651, 0.3153, 0.7688], ["B", 0.0971, 0.1236, 0.9397], ["B", 0.4426, 0.6202, 0.8187], ["O", 0.6622, 0.4787, 0.5971], ["O", 0.9705, 0.6077, 0.6131], ["O", 0.4818, 0.4654, 0.906], ["O", 0.7656, 0.0123, 0.6628], ["O", 0.8957, 0.755, 0.6717], ["B", 0.3463, 0.7994, 0.8092], ["O", 0.6434, 0.9931, 0.9482], ["B", 0.3441, 0.8278, 0.5459], ["O", 0.4642, 0.1618, 0.7071], ["B", 0.0862, 0.1414, 0.4638], ["B", 0.4739, 0.9124, 0.6435], ["O", 0.2886, 0.2468, 0.6969], ["O", 0.1549, 0.9436, 0.6716]]}, "structure_after_r2scan": {"lattice_angstrom": [[11.81, 0.0, 0.0], [0.0, 11.81, 0.0], [0.0, 0.0, 34.42]], "sites_fractional": [["In", 0.976, 0.9843, 0.421], ["In", 0.2555, 0.2509, 0.4225], ["In", 0.9739, 0.487, 0.4352], ["In", 0.2319, 0.743, 0.4273], ["In", 0.5224, 0.0268, 0.4322], ["In", 0.7637, 0.2637, 0.4202], ["In", 0.5117, 0.5017, 0.431], ["In", 0.7485, 0.7519, 0.4233], ["P", 0.1198, 0.3829, 0.3891], ["P", 0.3841, 0.1213, 0.3855], ["P", 0.1164, 0.8672, 0.3834], ["P", 0.3735, 0.6199, 0.3906], ["P", 0.6229, 0.3797, 0.3835], ["P", 0.8707, 0.122, 0.3801], ["P", 0.6179, 0.8809, 0.3873], ["P", 0.8747, 0.619, 0.3867], ["In", 0.0044, 0.2534, 0.3431], ["In", 0.2493, 0.9976, 0.344], ["In", 0.995, 0.7427, 0.3415], ["In", 0.2497, 0.4987, 0.3442], ["In", 0.5003, 0.2504, 0.342], ["In", 0.7438, 0.9947, 0.341], ["In", 0.4944, 0.7484, 0.3447], ["In", 0.7503, 0.5004, 0.3417], ["P", 0.125, 0.125, 0.3002], ["P", 0.375, 0.375, 0.3002], ["P", 0.125, 0.625, 0.3002], ["P", 0.375, 0.875, 0.3002], ["P", 0.625, 0.125, 0.3002], ["P", 0.875, 0.375, 0.3002], ["P", 0.625, 0.625, 0.3002], ["P", 0.875, 0.875, 0.3002], ["In", 0.0, 0.0, 0.2573], ["In", 0.25, 0.25, 0.2573], ["In", 0.0, 0.5, 0.2573], ["In", 0.25, 0.75, 0.2573], ["In", 0.5, 0.0, 0.2573], ["In", 0.75, 0.25, 0.2573], ["In", 0.5, 0.5, 0.2573], ["In", 0.75, 0.75, 0.2573], ["P", 0.125, 0.375, 0.2144], ["P", 0.375, 0.125, 0.2144], ["P", 0.125, 0.875, 0.2144], ["P", 0.375, 0.625, 0.2144], ["P", 0.625, 0.375, 0.2144], ["P", 0.875, 0.125, 0.2144], ["P", 0.625, 0.875, 0.2144], ["P", 0.875, 0.625, 0.2144], ["In", 0.0, 0.25, 0.1716], ["In", 0.25, 0.0, 0.1716], ["In", 0.0, 0.75, 0.1716], ["In", 0.25, 0.5, 0.1716], ["In", 0.5, 0.25, 0.1716], ["In", 0.75, 0.0, 0.1716], ["In", 0.5, 0.75, 0.1716], ["In", 0.75, 0.5, 0.1716], ["P", 0.125, 0.125, 0.1287], ["P", 0.375, 0.375, 0.1287], ["P", 0.125, 0.625, 0.1287], ["P", 0.375, 0.875, 0.1287], ["P", 0.625, 0.125, 0.1287], ["P", 0.875, 0.375, 0.1287], ["P", 0.625, 0.625, 0.1287], ["P", 0.875, 0.875, 0.1287], ["In", 0.0009, 0.9997, 0.0864], ["In", 0.2487, 0.2505, 0.0857], ["In", 0.998, 0.5016, 0.0828], ["In", 0.2462, 0.7511, 0.0871], ["In", 0.5003, 0.0023, 0.0858], ["In", 0.7461, 0.2566, 0.0846], ["In", 0.5025, 0.4973, 0.0853], ["In", 0.7566, 0.745, 0.0856], ["P", 0.1355, 0.3807, 0.0413], ["P", 0.3697, 0.1228, 0.044], ["P", 0.1265, 0.877, 0.0445], ["P", 0.3666, 0.6193, 0.0458], ["P", 0.6227, 0.3787, 0.04], ["P", 0.8831, 0.1342, 0.0459], ["P", 0.6383, 0.8807, 0.045], ["P", 0.8702, 0.6246, 0.0377], ["In", 0.0043, 0.2581, 0.0018], ["In", 0.2579, 0.9932, 0.9983], ["In", 0.0213, 0.7404, 0.0004], ["In", 0.2614, 0.4971, 0.9949], ["In", 0.4867, 0.2481, 0.9998], ["In", 0.7525, 0.0212, 0.0033], ["In", 0.4895, 0.7609, 0.0145], ["In", 0.7374, 0.5044, 0.9921], ["B", 0.9688, 0.753, 0.8222], ["O", 0.9901, 0.4752, 0.6722], ["O", 0.087, 0.8036, 0.5042], ["O", 0.8926, 0.3397, 0.4482], ["O", 0.5234, 0.5492, 0.9653], ["O", 0.9501, 0.3171, 0.7123], ["O", 0.003, 0.8516, 0.9471], ["O", 0.4639, 0.1586, 0.5611], ["B", 0.8743, 0.2387, 0.6303], ["O", 0.9017, 0.3428, 0.907], ["O", 0.0867, 0.6602, 0.4559], ["O", 0.6408, 0.2815, 0.6328], ["O", 0.3612, 0.5318, 0.7905], ["O", 0.0831, 0.6483, 0.9121], ["O", 0.9796, 0.208, 0.6291], ["O", 0.5813, 0.4716, 0.7018], ["O", 0.566, 0.9032, 0.6701], ["O", 0.1607, 0.5543, 0.7809], ["B", 0.5095, 0.1808, 0.5259], ["B", 0.0991, 0.9197, 0.9398], ["O", 0.8227, 0.794, 0.957], ["B", 0.1404, 0.6533, 0.8045], ["O", 0.7554, 0.5944, 0.5114], ["B", 0.6427, 0.3765, 0.7102], ["B", 0.4145, 0.5889, 0.5754], ["O", 0.0275, 0.7915, 0.6531], ["O", 0.6685, 0.6749, 0.9522], ["O", 0.5416, 0.4052, 0.4807], ["O", 0.0773, 0.0351, 0.6161], ["O", 0.0396, 0.503, 0.5625], ["O", 0.8994, 0.6453, 0.5557], ["O", 0.3421, 0.5013, 0.5697], ["O", 0.4692, 0.1329, 0.9511], ["B", 0.4285, 0.6813, 0.668], ["O", 0.352, 0.8812, 0.8219], ["O", 0.5312, 0.6579, 0.6829], ["B", 0.0323, 0.1045, 0.6472], ["B", 0.0283, 0.4784, 0.5248], ["O", 0.1174, 0.6145, 0.9788], ["O", 0.9139, 0.0968, 0.7624], ["B", 0.6916, 0.8346, 0.5409], ["B", 0.6715, 0.1797, 0.6458], ["B", 0.4557, 0.3305, 0.4763], ["O", 0.7589, 0.3791, 0.7059], ["B", 0.0415, 0.5399, 0.6449], ["O", 0.0961, 0.0295, 0.747], ["O", 0.4112, 0.9803, 0.6346], ["B", 0.6089, 0.5849, 0.699], ["O", 0.3038, 0.0903, 0.5908], ["O", 0.2207, 0.7468, 0.7981], ["B", 0.6239, 0.9318, 0.9109], ["O", 0.9754, 0.2567, 0.5203], ["B", 0.8416, 0.3238, 0.7264], ["B", 0.8726, 0.8294, 0.7698], ["B", 0.3604, 0.1823, 0.5768], ["O", 0.3755, 0.3557, 0.4484], ["O", 0.9463, 0.5237, 0.5013], ["O", 0.9345, 0.9046, 0.7483], ["B", 0.659, 0.616, 0.4924], ["B", 0.024, 0.2192, 0.8324], ["O", 0.9032, 0.9572, 0.5952], ["B", 0.7238, 0.7674, 0.9385], ["B", 0.49, 0.5254, 0.8858], ["O", 0.3744, 0.0316, 0.8641], ["O", 0.1298, 0.1177, 0.9818], ["O", 0.8388, 0.7913, 0.6282], ["O", 0.5388, 0.6219, 0.8994], ["O", 0.7917, 0.1597, 0.6488], ["O", 0.6612, 0.1406, 0.4539], ["B", 0.7915, 0.7056, 0.7174], ["O", 0.1938, 0.7162, 0.6844], ["B", 0.9162, 0.1772, 0.4994], ["O", 0.9112, 0.7153, 0.4891], ["B", 0.2288, 0.6257, 0.6633], ["O", 0.7579, 0.4544, 0.9361], ["O", 0.2236, 0.0402, 0.8198], ["O", 0.0382, 0.2319, 0.8716], ["B", 0.0767, 0.6676, 0.8723], ["O", 0.8882, 0.3714, 0.9777], ["O", 0.0797, 0.0231, 0.9217], ["O", 0.8279, 0.3348, 0.6152], ["O", 0.8178, 0.2705, 0.7602], ["O", 0.4918, 0.3821, 0.5904], ["B", 0.888, 0.196, 0.7797], ["O", 0.4049, 0.3906, 0.9757], ["O", 0.9432, 0.0418, 0.6697], ["B", 0.1498, 0.5991, 0.9392], ["O", 0.137, 0.0921, 0.434], ["O", 0.3331, 0.8858, 0.581], ["O", 0.8048, 0.1634, 0.5025], ["O", 0.7379, 0.8274, 0.5045], ["O", 0.5616, 0.9742, 0.8811], ["B", 0.3844, 0.896, 0.4807], ["O", 0.7414, 0.8606, 0.5743], ["B", 0.6933, 0.1497, 0.4921], ["B", 0.5529, 0.6429, 0.9389], ["O", 0.9822, 0.1043, 0.4762], ["B", 0.4464, 0.9679, 0.8856], ["B", 0.2145, 0.1478, 0.8063], ["O", 0.2423, 0.5325, 0.9363], ["O", 0.3439, 0.8657, 0.4457], ["O", 0.1469, 0.6205, 0.8466], ["O", 0.5164, 0.5799, 0.5935], ["B", 0.8498, 0.3876, 0.9398], ["B", 0.0189, 0.9694, 0.5923], ["B", 0.1166, 0.8015, 0.6793], ["B", 0.3806, 0.3906, 0.5793], ["B", 0.3311, 0.1209, 0.7161], ["O", 0.2462, 0.3795, 0.7711], ["O", 0.1212, 0.1336, 0.6726], ["O", 0.4097, 0.6997, 0.5559], ["O", 0.6382, 0.1438, 0.9859], ["B", 0.024, 0.3766, 0.6896], ["O", 0.4596, 0.5104, 0.8484], ["O", 0.0216, 0.2127, 0.9383], ["O", 0.4455, 0.2313, 0.4974], ["B", 0.9146, 0.7692, 0.6579], ["O", 0.028, 0.6964, 0.7951], ["B", 0.8534, 0.8443, 0.4918], ["B", 0.5609, 0.4723, 0.5974], ["O", 0.5923, 0.2739, 0.7166], ["O", 0.3437, 0.6028, 0.6615], ["B", 0.8913, 0.8882, 0.9509], ["O", 0.3949, 0.6934, 0.8307], ["B", 0.0316, 0.7243, 0.4822], ["O", 0.6202, 0.15, 0.5223], ["B", 0.1706, 0.9827, 0.721], ["B", 0.0259, 0.8761, 0.5289], ["B", 0.9668, 0.5819, 0.5793], ["B", 0.3479, 0.9871, 0.602], ["O", 0.3065, 0.1938, 0.7875], ["O", 0.7095, 0.6258, 0.7109], ["O", 0.195, 0.8856, 0.955], ["O", 0.4318, 0.3153, 0.7546], ["B", 0.6373, 0.9919, 0.6677], ["O", 0.9201, 0.9066, 0.5179], ["O", 0.5565, 0.6282, 0.5138], ["B", 0.4254, 0.8458, 0.9474], ["O", 0.8836, 0.8241, 0.8095], ["O", 0.318, 0.2935, 0.577], ["B", 0.8331, 0.8664, 0.5988], ["B", 0.4652, 0.4576, 0.9498], ["O", 0.4783, 0.741, 0.9529], ["O", 0.6464, 0.6259, 0.4529], ["O", 0.8622, 0.9941, 0.9575], ["B", 0.0751, 0.2964, 0.5053], ["B", 0.8342, 0.0524, 0.6671], ["B", 0.2551, 0.4926, 0.781], ["O", 0.3431, 0.8371, 0.5132], ["B", 0.7156, 0.3597, 0.6182], ["O", 0.1557, 0.5584, 0.6431], ["O", 0.2824, 0.0172, 0.7197], ["B", 0.3152, 0.9832, 0.834], ["O", 0.9906, 0.742, 0.8616], ["B", 0.9832, 0.0082, 0.7532], ["B", 0.524, 0.7124, 0.537], ["O", 0.1448, 0.2266, 0.4835], ["O", 0.6015, 0.0943, 0.6527], ["O", 0.8564, 0.8771, 0.4514], ["O", 0.4042, 0.8942, 0.9834], ["O", 0.4059, 0.7894, 0.6544], ["O", 0.5751, 0.8099, 0.5448], ["O", 0.1152, 0.2055, 0.8093], ["B", 0.8724, 0.617, 0.5163], ["B", 0.9832, 0.2637, 0.9039], ["O", 0.0753, 0.9148, 0.5616], ["O", 0.9181, 0.2231, 0.8168], ["O", 0.1289, 0.3352, 0.6831], ["O", 0.4035, 0.8943, 0.9131], ["O", 0.6828, 0.8335, 0.909], ["O", 0.4657, 0.9756, 0.4853], ["O", 0.7945, 0.7593, 0.7521], ["O", 0.1049, 0.4059, 0.5075], ["B", 0.1699, 0.2271, 0.6871], ["B", 0.5705, 0.0897, 0.9582], ["B", 0.4874, 0.2427, 0.7311], ["B", 0.3263, 0.2985, 0.7712], ["B", 0.0824, 0.1135, 0.9457], ["B", 0.4034, 0.5809, 0.8232], ["O", 0.6728, 0.4603, 0.6056], ["O", 0.9693, 0.5895, 0.6181], ["O", 0.4665, 0.4366, 0.9113], ["O", 0.75, 0.9803, 0.6776], ["O", 0.8769, 0.7214, 0.691], ["B", 0.318, 0.7706, 0.8158], ["O", 0.6206, 0.9868, 0.9464], ["B", 0.3546, 0.8214, 0.5509], ["O", 0.4458, 0.1374, 0.721], ["B", 0.0907, 0.1376, 0.4651], ["B", 0.4607, 0.8899, 0.6537], ["O", 0.2723, 0.2166, 0.7052], ["O", 0.1346, 0.8997, 0.697]]}, "definitions": "The barrier for holes is the channel's valence edge less the insulator's, and that for electrons is the insulator's conduction edge less the channel's. By our own rule, the glass's valence edge passes over one filled level for every 20 anions, which in oxides usually puts it 0.2 to 0.7 eV under the highest, and with nitrogen can put it further. Its conduction edge passes over up to as many empty levels that are spread over fewer than ten atoms.", "run_times": ["r²SCAN and HSE06 on the channel's crystal in our DFT code (8 atoms): 28 s on 16 vCPUs (AMD EPYC).", "melt, quench and vibrations of the glass with PET-MAD, 6 runs (130 atoms): 1,594 to 1,760 s each on 4 vCPUs (Intel Xeon).", "r²SCAN relaxation of the glass in our DFT code, 6 runs (130 atoms): 505 to 1,236 s each on 16 vCPUs (AMD EPYC, Intel Xeon).", "levels of the glass in our DFT code, once with HSE06 and twice with dielectric-dependent PBE0, 6 runs (130 atoms): 222 to 370 s each on 16 vCPUs (AMD EPYC, Intel Xeon).", "melt and quench of the insulator on the channel with PET-MAD, 10 runs (280 atoms): 940 to 2,915 s each on 16 vCPUs (AMD EPYC, Intel Xeon).", "r²SCAN relaxation of the stack in our DFT code, 10 runs (280 atoms): 222 to 887 s each on 16 vCPUs (AMD EPYC, Intel Xeon)."]}